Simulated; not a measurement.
{"formula": "BaLaBS4", "space_group": "P2_1/m", "property": "dielectric response", "method": {"name": "r²SCAN perturbation theory, at 0 K", "program": "dft", "known_error": "In our tests against measurements, in r²SCAN, electronic permittivities of main-group and closed-shell compounds were typically 4% too high (65 crystals), and static ones from 20 to 40 were 16% off (20, mostly measured at room temperature)."}, "notes": ["The indices and the reflectance, at normal incidence, hold well below the gap and above the vibrations, and the polarisability is by Clausius and Mossotti's relation. A single permittivity is a mean over directions, and the single index and the reflectance follow from the mean electronic permittivity. The principal indices are listed lowest first, and the birefringence is their spread.", "Tensors have x along a and y in the plane of a and b, and a Born tensor is that of the atom at its site's listed position, with a row for each direction of the field. An element's sites are numbered in the structure's order.", "The listed frequencies are harmonic, at Γ and transverse, with each degenerate set given once. Stability away from Γ wasn't calculated.", "The remaining notes are on the crystal's structure and ground state.", "The gap in r²SCAN is typically 20 to 30% too narrow, by our tests."], "values": {"static_permittivity": 21.4, "electronic_permittivity": 5.49, "ionic_permittivity": 15.9, "refractive_index": 2.34, "principal_refractive_indices": [2.284, 2.356, 2.391], "birefringence": 0.106, "reflectance_below_the_gap": 0.162, "electronic_polarisability_Å3_per_formula_unit": 23.3, "static_permittivity_tensor": [[15.2, 0, 0.3], [0, 36.4, 0], [0.3, 0, 12.7]], "electronic_permittivity_tensor": [[5.66, 0, -0.15], [0, 5.55, 0], [-0.15, 0, 5.27]], "born_charges_e": [{"site": "Ba", "mean": 2.98, "tensor": [[2.58, 0, -0.1], [0, 2.71, 0], [-0.24, 0, 3.65]]}, {"site": "La", "mean": 3.85, "tensor": [[4.58, 0, -0.19], [0, 3.87, 0], [0.04, 0, 3.1]]}, {"site": "B", "mean": 1.62, "tensor": [[1.81, 0, -0.16], [0, 1.56, 0], [-0.33, 0, 1.48]]}, {"site": "S1", "mean": -2.22, "tensor": [[-2.55, 0, -0.13], [0, -1.96, 0], [-0.23, 0, -2.14]]}, {"site": "S2", "mean": -2.15, "tensor": [[-2.57, 0, 0.23], [0, -1.61, 0], [0.41, 0, -2.26]]}, {"site": "S3", "mean": -2.04, "tensor": [[-1.93, -0.02, 0.17], [-0.21, -2.28, -0.09], [0.18, -0.05, -1.91]]}], "infrared_active_frequencies_cm-1": [47, 65, 75, 118, 146, 150, 176, 177, 193, 232, 260, 261, 298, 320, 385, 567, 626, 629], "permittivity_that_each_adds": [8.43, 0.69, 0.89, 1.25, 2.44, 0.17, 0.62, 0.82, 0.03, 0.0, 0.05, 0.07, 0.03, 0.03, 0.03, 0.14, 0.11, 0.13], "other_optical_frequencies_cm-1": [56, 68, 85, 92, 100, 104, 133, 150, 151, 171, 178, 195, 245, 250, 260, 301, 310, 387, 552, 622, 622], "highest_polar_longitudinal_frequency_cm-1": 652}, "structure": {"cell": {"a": 6.136, "b": 6.484, "c": 8.634, "beta": 108.96}, "sites": [["Ba", "2e", 0.2011, 0.25, 0.4206], ["La", "2e", 0.281, 0.25, 0.9552], ["B", "2e", 0.6961, 0.25, 0.7986], ["S", "2e", 0.8564, 0.25, 0.0383], ["S", "2e", 0.8943, 0.25, 0.6622], ["S", "4f", 0.4991, 0.509, 0.2482]], "relaxed_in": "r²SCAN", "starting_structure": "a calculated one from the Alexandria database"}, "ground_state": {"method": "r²SCAN", "program": "dft", "energy_above_hull_meV_per_atom": 0, "magnetic_order": "none"}, "notes_on_the_results": {"notes": ["Of the 15.9 that the ions add to the mean permittivity, 8.43 comes from the vibration at 47 cm⁻¹ (kinetic energy 60% S and 37% La) and 2.44 from that at 146 cm⁻¹ (57% S and 35% La). The polar vibrations' mean frequency, weighted by what each adds and taken over inverse squares, is 60 cm⁻¹.", "The lowest optical vibration's kinetic energy is 60% S and 37% La, and the highest one's 88% B and 12% S.", "The structure's symmetry forbids piezoelectricity."]}, "run_times": {"this_property": ["r²SCAN DFPT Γ-point phonons, permittivity and Born charges with their ground state (14 atoms, 54 k-points, further k-points of its own for the field's response): 42 s on 16 vCPUs (AMD EPYC).", "r²SCAN DFPT Γ-point phonons with their ground state (14 atoms, 200 k-points): 66 s on 16 vCPUs (AMD EPYC).", "Together these used 29 vCPU-minutes."]}}